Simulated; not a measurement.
{"formula": "TiN", "space_group": "Fm-3m", "property": "the optical frequencies, with the atoms that move in each", "method": {"name": "lattice dynamics at Γ, starting from the crystal as relaxed in revPBE", "program": "our DFT code", "run_in": "revPBE", "as_run": ["Our DFT code calculated the vibrations at Γ by perturbation theory in revPBE, for the relaxed crystal."], "in_general": "The harmonic frequencies at the zone centre of the primitive cell are calculated in the ground state's own method and magnetic order, for a metal or an insulator. They leave out the longitudinal shift, anharmonicity and the rest of the zone, so they can't show that a crystal is stable. Against 15 or more crystals' measurements, r²SCAN's and HSE06's highest frequency was typically 2 or 3% off, more if soft. Our DFT code gives the force constants, or VASP the forces on displaced atoms, from which our own scripts take them. The scripts impose the crystal's symmetry and the acoustic sum rule, and find the modes."}, "notes": ["Our DFT code calculated the vibrations at Γ by perturbation theory in revPBE, for the relaxed crystal."], "structure": {"cell": {"a": 4.266}, "sites": [["Ti", "4a", 0, 0, 0], ["N", "4b", 0.5, 0.5, 0.5]], "relaxed_in": "revPBE", "starting_structure": "a measured one from the Crystallography Open Database"}, "values": {"lowest_optical_vibration_at_Γ_in_cm⁻¹": 493, "highest_vibration_at_Γ_without_the_longitudinal_shift_in_cm⁻¹": 493}, "notes_on_the_results": {"notes": ["Optical vibrations at Γ in cm⁻¹: 493 (×3). Its kinetic energy is 77% N and 23% Ti.", "Each element's frequency in cm⁻¹, if one of its atoms moved in every primitive cell, all in step, with the other atoms held, as a root mean square over sites and directions: Ti 235 and N 434. That leaves out the forces between an atom and its own copies, the nearest 3.0 Å away, so an atom that moved alone could be far faster. The root mean square of all the frequencies at Γ, with the three acoustic ones as zero, is 349 cm⁻¹."]}, "run_times": {"this_calculation": ["Our DFT code, revPBE DFPT Γ-point phonons with their ground state (2 atoms, 22×22×22 k-mesh): 46 s on 4 vCPUs (Intel Xeon)."]}}